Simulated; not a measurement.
{"formula": "BaSnAs2", "space_group": "I-42d", "property": "electric field gradients and quadrupole couplings", "method": {"name": "r²SCAN+rVV10", "program": "dft", "known_error": "In our tests on 74 crystals, 83 quadrupole couplings of various elements lay typically 10% from the measured ones, and within 25% four times in five, though small ones can be far off."}, "notes": ["The gradients are for atoms at rest. Vzz is the tensor's principal value of largest size. A coupling is the size of eQVzz/h, for the isotope's tabulated quadrupole moment Q (Stone, IAEA, INDC(NDS)-0833, 2021).", "Spin–orbit coupling is left out, which can move the gradients at and beside Sn. In our tests it moved some heavy elements' by next to nothing, and Bi's in Bi₂Se₃ by over half."], "caution": "Some of these results are doubtful; see the notes after them.", "values": {"sites": {"Ba": {"Vzz_1e21_V_per_m2": 7.2, "asymmetry": 0.0, "isotope": "137Ba", "quadrupole_coupling_size_MHz": 41.1, "highest_NQR_line_MHz": 20.5}, "Sn": {"Vzz_1e21_V_per_m2": 9.81, "asymmetry": 0.0}, "As": {"Vzz_1e21_V_per_m2": -16.1, "asymmetry": 0.99, "isotope": "75As", "quadrupole_coupling_size_MHz": 121, "highest_NQR_line_MHz": 69.6}}}, "structure": {"cell": {"a": 7.686, "c": 8.42}, "sites": [["Ba", "4a", 0, 0, 0], ["Sn", "4b", 0, 0, 0.5], ["As", "8d", 0.3195, 0.25, 0.125]], "relaxed_in": "r²SCAN+rVV10", "starting_structure": "a calculated one from the Alexandria database"}, "ground_state": {"method": "r²SCAN+rVV10", "program": "dft", "energy_above_hull_meV_per_atom": 51, "magnetic_order": "none"}, "notes_on_the_results": {"notes": ["By Löwdin's projections, As's p orbital along the axis of Vzz holds 1.49 electrons, and the two across it 1.17 each on average. These counts move charge from anions to cations, so they compare only between sites with like neighbours, and to about 0.03 electron. In our tests such counts followed large changes of a gradient, but not always those of about 10%.", "Where the asymmetry is near 1, Vzz's sign and axis say little.", "The remaining notes are on the crystal's structure and ground state.", "Another structure of this formula, one from Alexandria in space group C2/c, lies 44 meV per atom below the crystal.", "At its size, the gap in r²SCAN+rVV10 is typically 20 to 40% too narrow, by our tests, and can be under half the real one."]}, "run_times": {"this_property": ["r²SCAN+rVV10 single point with electric field gradients (8 atoms, 192 k-points): 24 s on 4 vCPUs (Intel Xeon).", "r²SCAN+rVV10 single point (8 atoms, 192 k-points): 37 s on 4 vCPUs (Intel Xeon).", "Together these used 4.1 vCPU-minutes."]}}